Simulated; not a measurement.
{"property": "XPS core-level shifts at a defect", "host": "α-quartz SiO₂", "formula": "SiO2", "space_group": "P3_221", "defect": "Hf on a site of Si next to an interstitial H", "symbol": "Hf_Si–H_i(-1)", "charge": -1, "series": ["Core-level shifts of Hf in α-quartz SiO₂", "Core-level shifts of the host's atoms around a guest on a site of Si next to an interstitial H in α-quartz SiO₂"], "method": "Every value is calculated by DFT, and not measured, in the plane-wave PAW program VASP 6.6.1. The cell has 144 sites, on a lattice from r²SCAN in our DFT code, with one mean-value k-point, a cutoff of 410 eV and the PAW files H, Hf_sv_GW, O and Si_GW. The start is the lowest state of this charge in an earlier search of many sites, shapes and spins, in r²SCAN and HSE06. Its relaxation is in the meta-GGA r²SCAN, as a closed shell. That state's bonds, charges and core levels are used to choose at most three atoms, within 5.5 Å of the defect. On that structure, r²SCAN, the screened hybrid HSE06 and the GGA PBEsol give each one's binding energy as the difference of two total energies (ΔSCF), without and with a whole core hole. Its electron leaves the cell, the valence electrons relax, and the atoms and the other core electrons are held. The hole has no spin, and there is no spin–orbit coupling. Such an energy holds a constant of the PAW file, so only its shift is given, from a reference in the same supercell. Our own code aligns each cell with the perfect one by its far atoms' core levels, and takes out the potential of a charged defect's images, as Kumagai and Oba's point charges (Phys. Rev. B 89, 195205) in the crystal's calculated static permittivity. Bader charges are from critic2, with the smooth valence density summed in the whole density's basins, so they can differ from all-electron ones. The warm-ups start from neutral atoms' density, which in a charged cell draws a harmless warning from VASP's mixer (BRMIX).", "definitions": "A positive shift is to a higher binding energy. It's that between two peaks of one sample, with one Fermi level, in the limit of few defects. A defect that moves the Fermi level also moves all the peaks together, which isn't counted. A charged defect's own potential is counted, with no screening by free carriers or by a nearby defect of the other sign. The initial-state part is from the Kohn–Sham core level in the ground state, and the screening part is the rest, which is negative where the electrons screen the hole better than at the reference. The final state is the one that an SCF with a closed shell reached, and there are no satellites, widths or intensities. Few atoms lie beside a dilute defect, so a shift doesn't show that its peak could be seen. A small v is a vacancy.", "lab_check": "This method missed its lab check, whose mark was a mean miss of 25%. On 36 shifts of a host's atom with one or two known bonds changed, r²SCAN's mean miss was 0.63 eV, or 56% of the measured shifts' mean size (59% in HSE06 and 52% in PBEsol). Of the 34 that were measured at 0.3 eV or more, it gave 33 the right sign and 1 almost no shift, but it gave the smaller shift of Si–H in silicon the wrong sign. All are lines of O, C, Si, Ge or As, so no metal's line was checked, and none was measured at a lone defect in a bulk crystal. They are of the same bond at a surface, at an interface or in a film, where its strain, screening and charge differ. Our shift was too large in 13 of the 14 where our defect was charged (mostly O–H), and too small in 15 of the 22 where it was neutral. On 6 shifts between two forms of a guest, mostly in heavily doped or implanted samples, r²SCAN's mean miss was 2.55 eV (89%), with every sign right. Most of that miss is from two shifts in SiO₂ between forms of opposite charge, which it made about 2.5 times too large.", "known_error": "In our tests in r²SCAN, a cell about twice as large moved 35 shifts at 16 charged defects by a mean 0.02 eV (1.5% of their mean size) and at most 0.08, and 12 shifts at 6 neutral ones by a mean 0.04 eV (6%) and at most 0.15, at a deep defect in silicon. A cutoff of 600 eV with harder PAW files for the light elements moved 20 shifts by a mean 0.01 eV (0.7%). Like atoms' core levels in the perfect cells differ by up to 0.04 eV, and mostly by under 0.01, so a shift of under 0.1 eV means little. Searching 61 defects again, with three times the random moves, found a lower state at 7 of their 183 stable charges (4%).", "notes": ["H has no core level.", "In our tests on a few gas molecules, this PAW file for Hf, with its frozen core, made Hf 4f shifts from the HfO₂ molecule's line about 0.3 eV (19%) larger than all-electron ΔSCF's in PySCF.", "In our tests on a few gas molecules, the frozen core of this PAW file for Si made Si 2p shifts about 10% larger than all-electron ΔSCF's in PySCF with bonds to F or Cl, and about 20% with bonds to O."], "lines": [{"line": "Hf 4f", "atom": "Hf1", "which": "the defect's own Hf", "neighbours_in_r²SCAN": "1 H at 1.90 Å and 4 O at 1.95 to 1.99 Å", "Bader_charge_in_r²SCAN_e": 2.52, "against": "the line of Hf_Si(0) in the same crystal", "shift_eV": {"r²SCAN": -1.68, "HSE06": -1.72, "PBEsol": -1.66}, "agreement_between_methods": "The three methods agree on the sign. They span 0.06 eV, or 4% of their mean size.", "parts_in_r²SCAN_eV": {"initial_state": -1.49, "screening": -0.19}, "alignment_and_images_included_in_r²SCAN_eV": -0.71, "reference_sites_in_r²SCAN": [{"neighbours": "4 O at 1.92 to 1.93 Å", "Bader_charge_e": 2.58}]}, {"line": "O 1s", "atom": "O7", "which": "the O whose bonds the defect changes most, or one of several such, which is on or near a site of its own, 2.0 Å from the nearest part of the defect", "neighbours_in_r²SCAN": "1 Si at 1.63 Å and 1 Hf at 1.99 Å", "Bader_charge_in_r²SCAN_e": -1.44, "against": "the line of O in the perfect crystal", "shift_eV": {"r²SCAN": -3.1, "HSE06": -3.1, "PBEsol": -3.0}, "agreement_between_methods": "The three methods agree on the sign. They span 0.10 eV, or 3% of their mean size.", "parts_in_r²SCAN_eV": {"initial_state": -2.29, "screening": -0.81}, "alignment_and_images_included_in_r²SCAN_eV": -0.65, "reference_sites_in_r²SCAN": [{"neighbours": "2 Si at 1.61 to 1.62 Å", "Bader_charge_e": -1.62}]}, {"line": "Si 2p", "atom": "Si3", "which": "of the Si at and around the defect, the one with the largest initial-state shift, which is on or near a site of its own, 1.8 Å from the nearest part of the defect", "neighbours_in_r²SCAN": "4 O at 1.63 to 1.67 Å and 1 H at 1.77 Å", "Bader_charge_in_r²SCAN_e": 3.19, "against": "the line of Si in the perfect crystal", "shift_eV": {"r²SCAN": -1.84, "HSE06": -1.84, "PBEsol": -1.82}, "agreement_between_methods": "The three methods agree on the sign. They span 0.02 eV, or 1% of their mean size.", "parts_in_r²SCAN_eV": {"initial_state": -1.51, "screening": -0.33}, "alignment_and_images_included_in_r²SCAN_eV": -0.64, "reference_sites_in_r²SCAN": [{"neighbours": "4 O at 1.61 to 1.62 Å", "Bader_charge_e": 3.23}]}], "structure_in_r²SCAN": {"shape": "One Hf lies on a 4-fold site of Si, with 1 H at 1.90 Å and 4 O at 1.95 to 1.99 Å. One H lies between the sites, with 1 Si at 1.77 Å and 1 Hf at 1.90 Å. Those two atoms are 1.90 Å apart.", "largest_force_eV_per_Å": 0.02, "triplet_above_the_closed_shell_at_this_structure_and_k_point_eV": 5.57, "nearest_and_most_shifted_atoms": {"columns": "atom, x, y and z (Å from the defect's middle), Bader charge (e), and initial-state shift (eV; Hf 4f, O 1s and Si 2p) from its own site in the perfect crystal, or for one of the defect's own atoms from its reference", "rows": ["Hf1 -0.002 0.873 -0.378 +2.52 -1.49", "H2 0.002 -0.873 0.378 -0.61 –", "Si3 1.541 -0.894 1.245 +3.19 -1.51", "O4 -1.118 2.292 0.348 -1.46 -1.38", "O5 1.091 1.592 -1.850 -1.46 -1.61", "O6 -1.335 -0.103 -1.488 -1.47 -1.99", "O7 1.501 0.703 0.917 -1.44 -2.29", "O8 1.789 -2.041 0.082 -1.62 -1.50", "O9 0.653 -1.444 2.537 -1.62 -1.20", "O10 -1.876 -0.717 2.008 -1.62 -0.68", "Si11 -0.823 -1.248 3.127 +3.23 -0.81", "Si12 -1.014 -1.340 -2.427 +3.21 -1.29", "O13 -1.418 -2.745 -1.716 -1.62 -0.79", "Si14 -0.951 3.436 1.448 +3.22 -1.01", "O15 0.560 -1.426 -2.841 -1.62 -0.78", "Si16 1.620 2.999 -2.365 +3.22 -1.04", "O17 3.075 -0.962 1.909 -1.62 -1.79"]}, "references": {"Hf_Si(0)": "One Hf lies on a 4-fold site of Si, with 4 O at 1.92 to 1.93 Å."}, "primitive_cell_Å": ["4.9192 0.0000 0.0000", "-2.4596 4.2602 0.0000", "0.0000 0.0000 5.4160"], "supercell_matrix": [[-2, 1, 0], [-2, -3, 0], [2, 1, 2]], "nearest_image_Å": 13}, "run_times": ["r²SCAN relaxation in VASP, with core levels and a triplet's single point (145 atoms): 1,119 s on 16 vCPUs (Intel Xeon).", "r²SCAN relaxation of the perfect cell in VASP, with core levels and Bader charges (144 atoms): 271 s on 16 vCPUs (Intel Xeon).", "r²SCAN relaxation in VASP, with core levels, a triplet's single point and Bader charges (144 atoms): 820 s on 16 vCPUs (AMD EPYC).", "r²SCAN single point in VASP, and its Bader charges in critic2, 3 runs (144 to 145 atoms): 191 to 341 s each on 16 vCPUs (AMD EPYC).", "r²SCAN single points without a core hole and with each, in VASP, from a semilocal warm-up, 4 runs (144 to 145 atoms): 248 to 932 s each on 16 vCPUs (AMD EPYC, Intel Xeon).", "HSE06 single point without a core hole, in VASP, from a semilocal warm-up, 3 runs (144 to 145 atoms): 608 to 901 s each on 16 vCPUs (AMD EPYC, Intel Xeon).", "HSE06 single point with a core hole, in VASP, from a semilocal warm-up, 6 runs (144 to 145 atoms): 712 to 1,044 s each on 16 vCPUs (AMD EPYC, Intel Xeon).", "PBEsol single points without a core hole and with each, in VASP, from a semilocal warm-up, 4 runs (144 to 145 atoms): 152 to 369 s each on 16 vCPUs (AMD EPYC).", "PBEsol single point without a core hole, in VASP, from a semilocal warm-up (144 atoms): 74 s on 16 vCPUs (Intel Xeon)."]}